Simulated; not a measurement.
{"formula": "Pb3O4", "space_group": "P4_2/mbc", "property": "shifts of the vibrations at Γ with pressure", "method": {"name": "harmonic modes at Γ, from force constants by perturbation theory in r²SCAN, in cells with 2% less and more volume, with the shape and atoms relaxed", "program": "The DFT code, with our own scripts for the modes and their slopes", "known_error": "In our tests on 14 insulators without moments, half of 62 measured slopes, all under 10 cm⁻¹ per GPa, were met within 0.4, and nine in ten within 1.1."}, "notes": ["A Grüneisen parameter is −d ln ν/d ln V, and a slope is that times the frequency over the bulk modulus, both at zero pressure and 0 K.", "Under 50 cm⁻¹ neither a Grüneisen parameter nor a slope counts as a value, since a small error in the forces can change them much.", "In our tests, two codes' Grüneisen parameters differed by up to 0.15 for lines above 170 cm⁻¹, and mostly by up to 0.4 for those from 90 to 150, and none under 90 was compared. For a line near 90 cm⁻¹ that pressure softens fast, they were −5.9 and −4.4.", "Polar modes are taken at their transverse frequencies.", "The vibrations are calculated without spin–orbit coupling, which can shift them with such heavy atoms.", "The remaining notes are on the crystal's structure and ground state.", "The gap in r²SCAN is typically 20 to 30% too narrow, by our tests."], "caution": "Some of these results are doubtful; see the notes after them.", "structure": {"cell": {"a": 8.902, "c": 6.631}, "sites": [["Pb", "4d", 0, 0.5, 0.25], ["Pb", "8h", 0.1453, 0.1641, 0], ["O", "8g", 0.3289, 0.8289, 0.25], ["O", "8h", 0.0945, 0.6342, 0]], "relaxed_in": "r²SCAN", "starting_structure": "a measured one from the Crystallography Open Database"}, "values": {"highest_mode_slope_cm-1_per_GPa": 6.7, "highest_mode_gruneisen_parameter": 0.55, "least_gruneisen_parameter_of_modes_from_50_cm-1": -2.4, "modes": [{"frequency_cm-1": 33, "symmetry": "Eg", "allowed_in": "Raman", "gruneisen_parameter": null, "slope_cm-1_per_GPa": null, "kinetic_energy_and_motion": "Pb 86%"}, {"frequency_cm-1": 42, "symmetry": "B1u", "allowed_in": "neither Raman nor infrared", "gruneisen_parameter": null, "slope_cm-1_per_GPa": null, "kinetic_energy_and_motion": "Pb 93%"}, {"frequency_cm-1": 49, "symmetry": "B1g", "allowed_in": "Raman", "gruneisen_parameter": null, "slope_cm-1_per_GPa": null, "kinetic_energy_and_motion": "Pb 86%"}, {"frequency_cm-1": 54, "symmetry": "Eu", "allowed_in": "infrared", "gruneisen_parameter": 0.9, "slope_cm-1_per_GPa": 1.1, "kinetic_energy_and_motion": "Pb 92%"}, {"frequency_cm-1": 54, "symmetry": "A2g", "allowed_in": "neither Raman nor infrared", "gruneisen_parameter": 2.3, "slope_cm-1_per_GPa": 2.7, "kinetic_energy_and_motion": "Pb 94%"}, {"frequency_cm-1": 56, "symmetry": "Eu", "allowed_in": "infrared", "gruneisen_parameter": 1.4, "slope_cm-1_per_GPa": 1.7, "kinetic_energy_and_motion": "Pb 94%"}, {"frequency_cm-1": 65, "symmetry": "Eg", "allowed_in": "Raman", "gruneisen_parameter": -0.6, "slope_cm-1_per_GPa": -0.9, "kinetic_energy_and_motion": "Pb 91%"}, {"frequency_cm-1": 71, "symmetry": "A2u", "allowed_in": "infrared", "gruneisen_parameter": -0.2, "slope_cm-1_per_GPa": -0.3, "kinetic_energy_and_motion": "Pb 86%"}, {"frequency_cm-1": 71, "symmetry": "B1g", "allowed_in": "Raman", "gruneisen_parameter": 1.0, "slope_cm-1_per_GPa": 1.5, "kinetic_energy_and_motion": "Pb 99%"}, {"frequency_cm-1": 73, "symmetry": "A1g", "allowed_in": "Raman", "gruneisen_parameter": 0.3, "slope_cm-1_per_GPa": 0.6, "kinetic_energy_and_motion": "Pb 99%"}, {"frequency_cm-1": 74, "symmetry": "A2g", "allowed_in": "neither Raman nor infrared", "gruneisen_parameter": 1.7, "slope_cm-1_per_GPa": 2.6, "kinetic_energy_and_motion": "Pb 89%"}, {"frequency_cm-1": 75, "symmetry": "B1u", "allowed_in": "neither Raman nor infrared", "gruneisen_parameter": 0.5, "slope_cm-1_per_GPa": 0.8, "kinetic_energy_and_motion": "Pb 95%"}, {"frequency_cm-1": 83, "symmetry": "B2g", "allowed_in": "Raman", "gruneisen_parameter": 1.8, "slope_cm-1_per_GPa": 3.2, "kinetic_energy_and_motion": "Pb 96%"}, {"frequency_cm-1": 84, "symmetry": "Eu", "allowed_in": "infrared", "gruneisen_parameter": 0.5, "slope_cm-1_per_GPa": 0.9, "kinetic_energy_and_motion": "Pb 98%"}, {"frequency_cm-1": 85, "symmetry": "Eg", "allowed_in": "Raman", "gruneisen_parameter": -0.6, "slope_cm-1_per_GPa": -1.1, "kinetic_energy_and_motion": "Pb 70%, O 30%"}, {"frequency_cm-1": 110, "symmetry": "B1u", "allowed_in": "neither Raman nor infrared", "gruneisen_parameter": -2.4, "slope_cm-1_per_GPa": -5.8, "kinetic_energy_and_motion": "O 100%"}, {"frequency_cm-1": 111, "symmetry": "Eu", "allowed_in": "infrared", "gruneisen_parameter": 0.8, "slope_cm-1_per_GPa": 1.9, "kinetic_energy_and_motion": "Pb 80%, O 20%"}, {"frequency_cm-1": 114, "symmetry": "A1u", "allowed_in": "neither Raman nor infrared", "gruneisen_parameter": 0.0, "slope_cm-1_per_GPa": -0.1, "kinetic_energy_and_motion": "Pb 100%"}, {"frequency_cm-1": 115, "symmetry": "Eg", "allowed_in": "Raman", "gruneisen_parameter": -1.2, "slope_cm-1_per_GPa": -3.0, "kinetic_energy_and_motion": "O 57%, Pb 43%"}, {"frequency_cm-1": 115, "symmetry": "B2u", "allowed_in": "neither Raman nor infrared", "gruneisen_parameter": 0.3, "slope_cm-1_per_GPa": 0.6, "kinetic_energy_and_motion": "Pb 99%"}, {"frequency_cm-1": 121, "symmetry": "A1g", "allowed_in": "Raman", "gruneisen_parameter": 1.2, "slope_cm-1_per_GPa": 3.2, "kinetic_energy_and_motion": "Pb 96%"}, {"frequency_cm-1": 122, "symmetry": "A2u", "allowed_in": "infrared", "gruneisen_parameter": -1.4, "slope_cm-1_per_GPa": -3.7, "kinetic_energy_and_motion": "O 89%"}, {"frequency_cm-1": 126, "symmetry": "B2g", "allowed_in": "Raman", "gruneisen_parameter": 0.8, "slope_cm-1_per_GPa": 2.3, "kinetic_energy_and_motion": "Pb 98%"}, {"frequency_cm-1": 150, "symmetry": "Eu", "allowed_in": "infrared", "gruneisen_parameter": 0.7, "slope_cm-1_per_GPa": 2.1, "kinetic_energy_and_motion": "Pb 89%"}, {"frequency_cm-1": 155, "symmetry": "Eg", "allowed_in": "Raman", "gruneisen_parameter": 0.2, "slope_cm-1_per_GPa": 0.7, "kinetic_energy_and_motion": "Pb 98%"}, {"frequency_cm-1": 157, "symmetry": "A2g", "allowed_in": "neither Raman nor infrared", "gruneisen_parameter": 0.2, "slope_cm-1_per_GPa": 0.6, "kinetic_energy_and_motion": "O 59%, Pb 41%"}, {"frequency_cm-1": 161, "symmetry": "B1g", "allowed_in": "Raman", "gruneisen_parameter": 0.3, "slope_cm-1_per_GPa": 0.9, "kinetic_energy_and_motion": "Pb 55%, O 45%"}, {"frequency_cm-1": 202, "symmetry": "Eu", "allowed_in": "infrared", "gruneisen_parameter": -0.01, "slope_cm-1_per_GPa": 0.0, "kinetic_energy_and_motion": "O 85%, Pb 15%"}, {"frequency_cm-1": 219, "symmetry": "B1g", "allowed_in": "Raman", "gruneisen_parameter": 0.04, "slope_cm-1_per_GPa": 0.2, "kinetic_energy_and_motion": "O 53%, Pb 47%"}, {"frequency_cm-1": 222, "symmetry": "A2g", "allowed_in": "neither Raman nor infrared", "gruneisen_parameter": 0.22, "slope_cm-1_per_GPa": 1.1, "kinetic_energy_and_motion": "Pb 67%, O 33%"}, {"frequency_cm-1": 232, "symmetry": "A1g", "allowed_in": "Raman", "gruneisen_parameter": 0.93, "slope_cm-1_per_GPa": 4.7, "kinetic_energy_and_motion": "O 96%"}, {"frequency_cm-1": 252, "symmetry": "B1g", "allowed_in": "Raman", "gruneisen_parameter": 0.69, "slope_cm-1_per_GPa": 3.8, "kinetic_energy_and_motion": "O 92%"}, {"frequency_cm-1": 271, "symmetry": "Eu", "allowed_in": "infrared", "gruneisen_parameter": 0.57, "slope_cm-1_per_GPa": 3.3, "kinetic_energy_and_motion": "O 87%"}, {"frequency_cm-1": 308, "symmetry": "Eu", "allowed_in": "infrared", "gruneisen_parameter": 1.15, "slope_cm-1_per_GPa": 7.7, "kinetic_energy_and_motion": "O 87%"}, {"frequency_cm-1": 309, "symmetry": "Eg", "allowed_in": "Raman", "gruneisen_parameter": 1.07, "slope_cm-1_per_GPa": 7.2, "kinetic_energy_and_motion": "O 100%; stretches Pb–O"}, {"frequency_cm-1": 312, "symmetry": "B2g", "allowed_in": "Raman", "gruneisen_parameter": 1.35, "slope_cm-1_per_GPa": 9.1, "kinetic_energy_and_motion": "O 95%"}, {"frequency_cm-1": 313, "symmetry": "A2g", "allowed_in": "neither Raman nor infrared", "gruneisen_parameter": 1.14, "slope_cm-1_per_GPa": 7.8, "kinetic_energy_and_motion": "O 97%"}, {"frequency_cm-1": 324, "symmetry": "A1u", "allowed_in": "neither Raman nor infrared", "gruneisen_parameter": 0.77, "slope_cm-1_per_GPa": 5.4, "kinetic_energy_and_motion": "O 100%; stretches Pb–O"}, {"frequency_cm-1": 350, "symmetry": "B1u", "allowed_in": "neither Raman nor infrared", "gruneisen_parameter": 0.81, "slope_cm-1_per_GPa": 6.2, "kinetic_energy_and_motion": "O 91%; stretches Pb–O"}, {"frequency_cm-1": 351, "symmetry": "A2u", "allowed_in": "infrared", "gruneisen_parameter": 0.65, "slope_cm-1_per_GPa": 4.9, "kinetic_energy_and_motion": "O 91%; stretches Pb–O"}, {"frequency_cm-1": 375, "symmetry": "Eu", "allowed_in": "infrared", "gruneisen_parameter": 1.07, "slope_cm-1_per_GPa": 8.7, "kinetic_energy_and_motion": "O 99%; stretches Pb–O"}, {"frequency_cm-1": 381, "symmetry": "B2u", "allowed_in": "neither Raman nor infrared", "gruneisen_parameter": 1.12, "slope_cm-1_per_GPa": 9.2, "kinetic_energy_and_motion": "O 100%; stretches Pb–O"}, {"frequency_cm-1": 391, "symmetry": "A1g", "allowed_in": "Raman", "gruneisen_parameter": 0.51, "slope_cm-1_per_GPa": 4.3, "kinetic_energy_and_motion": "O 100%; stretches Pb–O"}, {"frequency_cm-1": 391, "symmetry": "Eg", "allowed_in": "Raman", "gruneisen_parameter": 0.49, "slope_cm-1_per_GPa": 4.2, "kinetic_energy_and_motion": "O 96%; stretches Pb–O"}, {"frequency_cm-1": 410, "symmetry": "Eu", "allowed_in": "infrared", "gruneisen_parameter": 0.7, "slope_cm-1_per_GPa": 6.3, "kinetic_energy_and_motion": "O 93%; stretches Pb–O"}, {"frequency_cm-1": 434, "symmetry": "A2g", "allowed_in": "neither Raman nor infrared", "gruneisen_parameter": 0.56, "slope_cm-1_per_GPa": 5.3, "kinetic_energy_and_motion": "O 97%; stretches Pb–O"}, {"frequency_cm-1": 453, "symmetry": "A2u", "allowed_in": "infrared", "gruneisen_parameter": 0.68, "slope_cm-1_per_GPa": 6.7, "kinetic_energy_and_motion": "O 97%; stretches Pb–O"}, {"frequency_cm-1": 453, "symmetry": "B1u", "allowed_in": "neither Raman nor infrared", "gruneisen_parameter": 0.62, "slope_cm-1_per_GPa": 6.2, "kinetic_energy_and_motion": "O 97%; stretches Pb–O"}, {"frequency_cm-1": 454, "symmetry": "Eg", "allowed_in": "Raman", "gruneisen_parameter": 0.7, "slope_cm-1_per_GPa": 6.9, "kinetic_energy_and_motion": "O 97%; stretches Pb–O"}, {"frequency_cm-1": 468, "symmetry": "Eg", "allowed_in": "Raman", "gruneisen_parameter": 0.95, "slope_cm-1_per_GPa": 9.7, "kinetic_energy_and_motion": "O 96%; stretches Pb–O"}, {"frequency_cm-1": 469, "symmetry": "B1g", "allowed_in": "Raman", "gruneisen_parameter": 0.57, "slope_cm-1_per_GPa": 5.8, "kinetic_energy_and_motion": "O 97%; stretches Pb–O"}, {"frequency_cm-1": 474, "symmetry": "B2g", "allowed_in": "Raman", "gruneisen_parameter": 0.64, "slope_cm-1_per_GPa": 6.6, "kinetic_energy_and_motion": "O 100%; stretches Pb–O"}, {"frequency_cm-1": 500, "symmetry": "B2u", "allowed_in": "neither Raman nor infrared", "gruneisen_parameter": 0.61, "slope_cm-1_per_GPa": 6.7, "kinetic_energy_and_motion": "O 99%; stretches Pb–O"}, {"frequency_cm-1": 505, "symmetry": "Eu", "allowed_in": "infrared", "gruneisen_parameter": 0.73, "slope_cm-1_per_GPa": 8.0, "kinetic_energy_and_motion": "O 94%; stretches Pb–O"}, {"frequency_cm-1": 514, "symmetry": "A1u", "allowed_in": "neither Raman nor infrared", "gruneisen_parameter": 0.71, "slope_cm-1_per_GPa": 8.0, "kinetic_energy_and_motion": "O 100%; stretches Pb–O"}, {"frequency_cm-1": 519, "symmetry": "Eu", "allowed_in": "infrared", "gruneisen_parameter": 0.43, "slope_cm-1_per_GPa": 4.9, "kinetic_energy_and_motion": "O 98%; stretches Pb–O"}, {"frequency_cm-1": 528, "symmetry": "B1g", "allowed_in": "Raman", "gruneisen_parameter": 0.5, "slope_cm-1_per_GPa": 5.7, "kinetic_energy_and_motion": "O 97%; stretches Pb–O"}, {"frequency_cm-1": 542, "symmetry": "A1g", "allowed_in": "Raman", "gruneisen_parameter": 0.59, "slope_cm-1_per_GPa": 7.0, "kinetic_energy_and_motion": "O 99%; stretches Pb–O"}, {"frequency_cm-1": 546, "symmetry": "B2g", "allowed_in": "Raman", "gruneisen_parameter": 0.48, "slope_cm-1_per_GPa": 5.7, "kinetic_energy_and_motion": "O 98%; stretches Pb–O"}, {"frequency_cm-1": 561, "symmetry": "A2g", "allowed_in": "neither Raman nor infrared", "gruneisen_parameter": 0.55, "slope_cm-1_per_GPa": 6.7, "kinetic_energy_and_motion": "O 97%; stretches Pb–O"}], "bulk_modulus_GPa": 46, "percent_change_of_axes_for_1_percent_of_volume": {"a": 0.41, "c": 0.18}}, "measured": ["The measured highest Raman-active phonon that isn't an LO mode is 548 cm⁻¹, at room temperature, by Raman spectroscopy (Li et al., Materials, 2024).", "A measured frequency includes anharmonicity, which a harmonic one leaves out, and a mode that the measurement doesn't see can lie higher."], "ground_state": {"method": "r²SCAN", "program": "dft", "energy_above_hull_meV_per_atom": 0, "magnetic_order": "none"}, "notes_on_the_results": {"notes": ["In its harmonic spectrum, by frozen waves, a mode at Γ or on the zone's boundary is too soft, beside the calculation's noise, to be sure of its frequency or that it's real."]}, "run_times": {"this_property": ["r²SCAN relaxation in a fixed cell, 5 runs (28 atoms, 72 k-points): from 17 s (3 steps) to 31 s (4 steps) on 16 vCPUs (AMD EPYC), summing to 1.8 min.", "r²SCAN DFPT Γ-point phonons with their ground state, 3 runs (28 atoms, 36 k-points): 90 to 99 s each on 16 vCPUs (AMD EPYC), summing to 4.8 min.", "Together these used 1.8 vCPU-hours."]}}